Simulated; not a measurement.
{"formula": "Ca3LaGa4", "space_group": "P4/mmm", "property": "plasma frequency and Fermi velocity", "method": {"name": "r²SCAN", "program": "The DFT code and BoltzTraP2 26.3.1", "known_error": "In our tests on 28 metals, its plasma frequencies missed the measured ones by 13% in the median and were mostly too high, most of all in the magnets Fe and FeSn, at 1.7 and 2.6 times the measured."}, "notes": ["BoltzTraP2 interpolated the bands from 1638 irreducible k-points. The sums over the Fermi surface are at 300 K, without spin–orbit coupling. The plasma frequency is Drude's, unscreened. All electrons are taken to have one mean free path λ, which isn't calculated. Correlations that make electrons heavier are left out."], "structure": {"cell": {"a": 5.194, "c": 7.423}, "sites": [["Ca", "1a", 0, 0, 0], ["Ca", "1b", 0, 0, 0.5], ["Ca", "1c", 0.5, 0.5, 0], ["La", "1d", 0.5, 0.5, 0.5], ["Ga", "4i", 0, 0.5, 0.2405]], "relaxed_in": "r²SCAN", "starting_structure": "a calculated one from the Alexandria database"}, "values": {"plasma_frequency_eV": 4.94, "rms_fermi_velocity_1e5_m_per_s": 6.67, "resistivity_times_mean_free_path_1e-16_ohm_m2": 14.3, "lowest_plasma_frequency_eV": 4.84, "highest_plasma_frequency_eV": 4.99, "resistivity_times_mean_free_path_along_best_axis_1e-16_ohm_m2": 13.9, "resistivity_times_mean_free_path_along_worst_axis_1e-16_ohm_m2": 15.0}, "ground_state": {"method": "r²SCAN", "program": "dft", "energy_above_hull_meV_per_atom": 79, "magnetic_order": "none"}, "notes_on_the_results": {"notes": ["The plasma frequency is 4.99 eV in the ab plane and 4.84 along c, with a root mean square of 4.94. On their own k-mesh, these sums have 0.53 states per eV and atom at the Fermi level.", "The resistivity times λ is 13.9 × 10⁻¹⁶ Ω m² in the ab plane and 15.0 along c, with a harmonic mean of 14.3."]}, "run_times": {"this_property": ["r²SCAN single point with band energies, 2 runs (8 atoms, 216 k-points): 25 s (bands at 50 k-points) and 33 s (bands at 105 k-points) on 4 vCPUs (AMD EPYC).", "r²SCAN single point with band energies, 7 runs (8 atoms, 216 k-points): from 8 s (bands at 320 k-points) to 35 s (bands at 1,638 k-points) on 16 vCPUs (AMD EPYC), summing to 1.7 min.", "BoltzTraP2, band interpolation and Boltzmann transport, 5 runs (8 atoms, 7 bands): from 8 s (50 irreducible k-points) to 35 s (1,638 irreducible k-points) on 4 vCPUs (AMD EPYC), summing to 78 s.", "Together these used 37 vCPU-minutes."]}}